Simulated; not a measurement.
{"formula": "NiCuIn4", "space_group": "I4/mcm", "property": "plasma frequency and Fermi velocity", "method": {"name": "r²SCAN", "program": "The DFT code and BoltzTraP2 26.3.1", "known_error": "In our tests on 28 metals, its plasma frequencies missed the measured ones by 13% in the median and were mostly too high, most of all in the magnets Fe and FeSn, at 1.7 and 2.6 times the measured."}, "notes": ["BoltzTraP2 interpolated the bands from 4641 irreducible k-points. The sums over the Fermi surface are at 300 K, without spin–orbit coupling. The plasma frequency is Drude's, unscreened. All electrons are taken to have one mean free path λ, which isn't calculated. Correlations that make electrons heavier are left out."], "values": {"plasma_frequency_eV": 6.34, "rms_fermi_velocity_1e5_m_per_s": 9.26, "resistivity_times_mean_free_path_1e-16_ohm_m2": 11.7, "lowest_plasma_frequency_eV": 6.23, "highest_plasma_frequency_eV": 6.56, "resistivity_times_mean_free_path_along_best_axis_1e-16_ohm_m2": 11.1, "resistivity_times_mean_free_path_along_worst_axis_1e-16_ohm_m2": 12.1}, "structure": {"cell": {"a": 6.304, "c": 11.664}, "sites": [["Ni", "4a", 0, 0, 0.25], ["Cu", "4c", 0, 0, 0], ["In", "16l", 0.1824, 0.6824, 0.1306]], "relaxed_in": "r²SCAN", "starting_structure": "a calculated one from the Alexandria database"}, "ground_state": {"method": "r²SCAN", "program": "dft", "energy_above_hull_meV_per_atom": 63, "magnetic_order": "none"}, "notes_on_the_results": {"notes": ["The plasma frequency is 6.23 eV in the ab plane and 6.56 along c, with a root mean square of 6.34. On their own k-mesh, these sums have 0.35 states per eV and atom at the Fermi level.", "The resistivity times λ is 12.1 × 10⁻¹⁶ Ω m² in the ab plane and 11.1 along c, with a harmonic mean of 11.7."]}, "run_times": {"this_property": ["r²SCAN single point with band energies (12 atoms, 200 k-points, bands at 46 k-points): 12 s on 4 vCPUs (AMD EPYC).", "r²SCAN single point with band energies, 12 runs (12 atoms, 200 k-points): from 13 s (bands at 100 k-points) to 93 s (bands at 1,160 k-points) on 16 vCPUs, summing to 7.8 min.", "BoltzTraP2, band interpolation and Boltzmann transport, 4 runs (12 atoms): from 11 s (7 bands, 46 irreducible k-points) to 33 s (8 bands, 1,590 irreducible k-points) on 4 vCPUs (Intel Xeon), summing to 76 s.", "BoltzTraP2, band interpolation and Boltzmann transport (12 atoms, 8 bands, 4,641 irreducible k-points): 2.2 min on 32 vCPUs (AMD EPYC).", "Together these used 3.3 vCPU-hours."]}}